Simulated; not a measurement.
{"formula": "CrN", "space_group": "Fm-3m", "property": "relaxed structure and ground state", "method": {"name": "LAK", "program": "VASP 6.6.1", "in_general": "The crystal is relaxed with density functional theory in VASP, a plane-wave PAW code, using LAK, a meta-GGA functional, with spin. DFT starts from a learned potential's guess (PET-MAD or PET-OMat) where that lies near the starting structure, and from the starting structure too where the guess goes far. A few collinear magnetic orders are tried wherever a moment survives, and the relaxation keeps the starting symmetry unless such an order lowers it. All this is at 0 K, for perfectly ordered crystals, without zero-point energy, spin–orbit coupling, a Hubbard U or long-range dispersion forces. VASP gives the energies, forces and stresses, and our own optimiser moves the atoms and the cell, with the stress corrected for the finite cutoff."}, "values": {"volume_Å3_per_atom": 9.2, "density_g_per_cm3": 5.96, "formation_energy_eV_per_atom": -0.816, "band_gap_eV": 0.71, "least_direct_gap_eV": 1.05, "magnetic_order": "antiferromagnetic", "net_spin_moment_μB_per_formula_unit": 0.0, "largest_atomic_spin_moment_μB": 2.41}, "structure": {"cell": {"a": 4.19}, "sites": [["Cr", "4a", 0, 0, 0], ["N", "4b", 0.5, 0.5, 0.5]], "relaxed_in": "LAK", "starting_structure": "a measured one from the Crystallography Open Database", "before_relaxation": {"space_group": "Fm-3m", "cell": {"a": 4.148}, "sites": [["Cr", "4a", 0, 0, 0], ["N", "4b", 0.5, 0.5, 0.5]]}}, "measured": ["Measured at an unlisted temperature: a = 4.148 Å (Nolze et al., Mineralogical Magazine, 2006; COD 9016422). The relaxed volume is 3.1% larger."], "notes_on_the_results": {"notes": ["Relaxed CrN: space group Fm-3m, 2 atoms in the primitive cell, 9.20 Å³ per atom, 5.96 g/cm³", "Neighbours: Cr has 6 N at 2.10 Å and 12 Cr at 2.96 Å [CrN₆ octahedron]. N has 6 Cr at 2.10 Å.", "Formation energy: −0.816 eV per atom, from antiferromagnetic bcc Cr (space group Im-3m) and N₂ molecules.", "Magnetism: antiferromagnetic, with no net moment. Spins are opposed in half of the Cr–Cr pairs at 2.96 Å and in 2/3 at 4.19 Å. The spins form (110) layers 1.5 Å apart, two up and two down. The pairs that N bridges at over 140° are Cr–N–Cr at 4.19 Å (180°), 2/3 opposed. The moments within atomic spheres, whose radii are about 0.4 of each atom's shortest bond and so grow with it, are Cr ±2.41 μB.", "This is the lowest state found from nine collinear starts. On the structure relaxed from parallel spins, rougher runs with fewer k-points give the states these energies in meV per Cr, by the share of Cr–Cr pairs that are opposed: half at 2.99 Å and all at 4.23 Å, −150; 2/3 at 2.99 Å and 1/3 at 4.23 Å, −149; 7/12 at 2.99 Å and half at 4.23 Å, −143; this order (half at 2.99 Å and 2/3 at 4.23 Å), −136; parallel, 0. With each relaxed and with the full k-points, this state lies 172 meV per Cr below parallel spins. The order that is lowest in the list ends 0.3 meV per Cr above this one. The list leaves out further states, from −123 up. In the list, the state at 0 is a metal.", "This order strains the crystal by up to 1.3% and shifts atoms by up to 0.06 Å, which is averaged out in the structure above.", "Band gap (LAK): 0.71 eV, indirect. The least direct gap is 1.05 eV. That is in the zone of the magnetic cell, which is 4 times as large as the crystal's primitive cell and folds its bands."]}, "run_times": {"this_calculation": ["VASP, LAK single point, 15 runs: from 18 s (2 atoms, 13×13×13 k-mesh, light settings) to 8.6 min (8 atoms, 864 k-points, spin-polarised, light settings) on 4 vCPUs (AMD EPYC), summing to 36 min.", "VASP, LAK single point, 2 runs (8 atoms, spin-polarised): 2.1 min (256 k-points) and 6.2 min (1,024 k-points, light settings) on 16 vCPUs (AMD EPYC).", "The learned potential PET-OMat, finite-difference Hessian to precondition DFT's relaxation, 8 runs: from 6 s (2 atoms) to 10 s (8 atoms) on 4 vCPUs (AMD EPYC), summing to 62 s.", "VASP, LAK relaxation, 5 runs (spin-polarised): from 1.8 min (2 atoms, 14×14×14 k-mesh, 4 steps) to 6.0 min (8 atoms, 128 k-points, 5 steps) on 4 vCPUs (AMD EPYC), summing to 17 min.", "VASP, LAK relaxation, 3 runs (8 atoms, spin-polarised): from 5.5 min (120 k-points, 7 steps) to 8.4 min (128 k-points, 6 steps) on 16 vCPUs (AMD EPYC), summing to 19 min.", "VASP, LAK single point with band energies (8 atoms, 256 k-points, bands at 366 k-points, spin-polarised): 10 min on 16 vCPUs (AMD EPYC).", "Together these used 14 vCPU-hours."]}}